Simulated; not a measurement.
{"layers_of": "NH", "formula": "HN", "series": "Only the coverage changes.", "face": "NiAl(100)", "about": "Part of a network of reactions for the thermal atomic layer deposition of NiAl on itself. The slab was cut from the crystal at rev-vdW-DF2's lattice (a = 2.881 Å), and is 8.6 Å thick, with its lowest 57% of atoms held and Al outermost. In rev-vdW-DF2 its surface energy is 26% above that of the lowest face that was tried, (110), at chemical potentials midway between those of the film's equilibria with its two neighbouring solids. In rev-vdW-DF2's tests of this slab with Cl, CO and an adatom, a finer k-mesh than the energies' moved an energy of adsorption by up to 0.02 eV (1.4%), a wider cell (where the site was the same) by 0.007 eV (0.4%), and more held layers by 0.03 eV (1.9%), where the percentages are of those energies' mean size.", "method": "Plane-wave PAW DFT in our DFT code. rev-vdW-DF2 made the structures and vibrations, from starts that learned potentials proposed, and r²SCAN+rVV10, optB88-vdW and RPBE are single points on those structures. optB88-vdW is close kin to rev-vdW-DF2, so their agreement shows little. RPBE has no dispersion, so it binds large fragments too weakly, to the slab and to each other. A star marks what is adsorbed. Energies are electronic, with no zero-point energy unless they say so. PET-MAD ran with D3 dispersion. The slab is Al48Ni36, with its lowest 48 atoms held, in a cell of 1.00 nm² by 25 Å, with a dipole correction. Its k-mesh is 2×2 shifted for structures and 3×3 shifted for energies, which are extrapolated from a Gaussian smearing of 0.2 eV. Each energy had a search for lower electronic states. rev-vdW-DF2's also tested for a magnet, and the other methods have spin only where it found one. Each layer is the lowest that was found with every copy whole and touching the slab, and with no atom of the slab over about 1.8 Å from its site. It has to repeat with the cell, so an order that doesn't fit is missed. Copies may not come within bonding distance, of about 1.25 single bonds, except by metal, Si or B atoms, or as bare P. Nothing here tests a layer against breaking up, or against a compound of the film.", "known_errors": ["Against 9 binding energies of H, O and small molecules on Ru, Rh and Ir, derived from measurements, the mean absolute error was 0.33 eV (29% of the mean size) in rev-vdW-DF2, 0.49 (43%) in r²SCAN+rVV10, 0.33 (29%) in optB88-vdW and 0.29 (25%) in RPBE. In rev-vdW-DF2, all of them were too strong. RPBE's error is mostly that of NH₃ and two alkanes, which it binds too weakly or not at all. In rev-vdW-DF2, 7 differences between them of over 0.2 eV (0.61 on average) were 25% off, and 100% had the right sign. So rev-vdW-DF2 missed our pass mark (0.2 eV and 25%, with differences under 50% off and 85% right in sign). Trends between faces are barely tested. No measured case had a halogen, a precursor or a large ligand, or was on Mo or a compound.", "Against the 7 densest layers seen in vacuum on Ru and Rh, the mean absolute error was 0.10 of a layer (17% of the mean size) in rev-vdW-DF2, 0.14 (23%) in r²SCAN+rVV10, 0.10 (17%) in optB88-vdW and 0.08 (14%) in RPBE. Ours end where one more molecule binds by under 30 kT, partly at assumed temperatures, and Cl's and Br's were 56% and 31% too dense in rev-vdW-DF2, though slow sticking may limit the measured ones. Against 2 measured falls of binding with coverage on Ru, the mean absolute error was 0.18 eV (41% of the mean size) in rev-vdW-DF2, 0.15 (34%) in r²SCAN+rVV10, 0.18 (40%) in optB88-vdW and 0.07 (16%) in RPBE. So rev-vdW-DF2 met our pass mark (20% in the layers, and 0.2 eV and 50% in the falls). No measured case was of a large ligand, or on Mo or a compound.", "For 42 random fragments and faces, a search twice as long from another seed differed by 0.010 eV a copy on average over 216 counts (4% of their mean change with coverage), and 0.24 at worst, where no atom of the slab had moved by over 0.8 Å. Where one had, it was 0.037 eV a copy on average over 69 counts (11% of their mean change with coverage), and 0.23 at worst.", "In 54 random cases with no spin in the narrower cells, VASP's r²SCAN+rVV10 gave the changes in a copy's mean energy with coverage within 0.011 eV of this program's on average (2.4% of their mean size), and 0.05 eV at worst."], "search": "At each count the learned potential PET-MAD began 64 to 96 relaxations, of ordered and random arrangements and of changes to the lowest. Another learned potential also ranked the lowest, with short anneals. DFT relaxed up to 4 of each count, and a lower one may exist.", "reaction": "NH3(g) → NH* + H2(g)", "how_to_read": "A further copy's energy is the mean for those added since the row before. Structures have z from the clean slab's highest atom. Distances between copies leave out H. Only the last listed copy vibrates, with everything else still, and it needn't be a typical one.", "clean_face_in_rev-vdW-DF2": {"sides_Å": [[10.39, 0.0], [-3.99, 9.59]], "repeats_of_its_smallest_cell": 12, "work_function_eV": 4.22, "highest_atoms_Å": "Ni 2.40 8.79 -1.36; Ni 4.79 7.19 -1.37; Ni 7.19 5.59 -1.36; Ni -1.60 7.99 -1.37; Ni 0.80 6.39 -1.37; Ni 3.20 4.79 -1.37; Ni 5.59 3.20 -1.37; Ni 7.99 1.60 -1.36; Ni -0.80 4.00 -1.36; Ni 1.60 2.40 -1.36; Ni 3.99 0.80 -1.37; Ni 0.00 0.00 -1.37; Al 2.80 6.79 0.00; Al 5.19 5.19 0.00; Al 7.59 3.59 0.00; Al -1.20 5.99 0.00; Al 1.20 4.40 0.00; Al 3.60 2.80 0.00; Al 5.99 1.20 0.00; Al 4.39 9.19 0.00; Al -0.40 2.00 0.00; Al 2.00 0.40 0.00; Al 0.40 8.39 0.00; Al 6.79 7.59 0.00"}, "layers": [{"copies": 1, "per_nm²": 1.0, "each_further_copy_eV": {"rev-vdW-DF2": -0.92, "r²SCAN+rVV10": -0.86, "optB88-vdW": -1.09, "RPBE": -0.52, "range": "0.57 eV, 67% of their mean size (0.23 eV without RPBE)", "signs": "agree"}, "in_rev-vdW-DF2": {"copies_by_their_bonds": {"N to 3 Al": 1}, "bonds_to_the_slab_Å": {"N–Al": "1.92 to 2.05"}, "mean_bader_charge_e": -1.62, "work_function_eV": 3.9, "largest_move_of_a_slab_atom_Å": 0.59, "the_last_copy's_wavenumbers_cm-1": "298 337 498 725 833 3332", "structure_Å": "N 6.44 8.91 1.20; H 6.45 8.81 2.23"}}, {"copies": 4, "per_nm²": 4.0, "mean_of_all_copies_eV": {"rev-vdW-DF2": -1.27, "r²SCAN+rVV10": -1.25, "optB88-vdW": -1.45, "RPBE": -0.8}, "in_rev-vdW-DF2": {"copies_by_their_bonds": {"N to 3 Al": 4}, "bonds_to_the_slab_Å": {"N–Al": "1.89 to 1.98"}, "to_the_nearest_other_copy_Å": "2.88", "mean_bader_charge_e": -1.67, "work_function_eV": 3.15, "largest_move_of_a_slab_atom_Å": 1.5, "the_last_copy's_wavenumbers_cm-1": "365 516 553 755 794 3378", "structure_Å": "N 1.11 0.99 1.24; H 1.02 1.05 2.26; N 2.71 3.39 1.24; H 2.62 3.45 2.26; N 4.30 5.79 1.24; H 4.22 5.84 2.26; N 5.90 8.18 1.24; H 5.82 8.24 2.26"}}, {"copies": 6, "per_nm²": 6.0, "mean_of_all_copies_eV": {"rev-vdW-DF2": -1.32, "r²SCAN+rVV10": -1.31, "optB88-vdW": -1.5, "RPBE": -0.87}, "in_rev-vdW-DF2": {"copies_by_their_bonds": {"N to 3 Al": 6}, "bonds_to_the_slab_Å": {"N–Al": "1.89 to 1.99"}, "to_the_nearest_other_copy_Å": "2.86 to 3.25", "mean_bader_charge_e": -1.67, "work_function_eV": 2.73, "largest_move_of_a_slab_atom_Å": 1.55, "the_last_copy's_wavenumbers_cm-1": "364 395 475 775 790 3287", "structure_Å": "N 1.17 0.97 1.24; H 1.04 0.97 2.26; N 2.75 3.35 1.24; H 2.70 3.46 2.26; N 4.36 5.76 1.24; H 4.23 5.77 2.26; N 5.95 8.14 1.24; H 5.89 8.25 2.26; N -2.81 5.33 1.26; H -2.67 5.24 2.28; N 4.38 0.54 1.27; H 4.52 0.45 2.28"}}, {"copies": 8, "per_nm²": 8.0, "mean_of_all_copies_eV": {"rev-vdW-DF2": -1.23, "r²SCAN+rVV10": -1.22, "optB88-vdW": -1.39, "RPBE": -0.77}, "in_rev-vdW-DF2": {"copies_by_their_bonds": {"N to 3 Al": 8}, "bonds_to_the_slab_Å": {"N–Al": "1.90 to 1.97"}, "to_the_nearest_other_copy_Å": "2.88", "mean_bader_charge_e": -1.67, "work_function_eV": 2.63, "largest_move_of_a_slab_atom_Å": 1.54, "the_last_copy's_wavenumbers_cm-1": "446 484 551 746 828 3332", "structure_Å": "N -1.10 4.20 1.22; H -1.18 4.25 2.25; N 2.09 8.99 1.22; H 2.01 9.05 2.25; N 0.49 6.59 1.22; H 0.41 6.65 2.25; N 7.69 1.80 1.22; H 7.60 1.86 2.25; N 5.27 8.61 1.25; H 5.37 8.53 2.27; N 2.07 3.81 1.25; H 2.18 3.74 2.27; N 0.47 1.42 1.25; H 0.58 1.34 2.27; N 3.67 6.21 1.25; H 3.78 6.14 2.27"}}, {"copies": 10, "per_nm²": 10.0, "mean_of_all_copies_eV": {"rev-vdW-DF2": -1.08, "r²SCAN+rVV10": -1.09, "optB88-vdW": -1.25, "RPBE": -0.6}, "in_rev-vdW-DF2": {"copies_by_their_bonds": {"N to 3 Al": 8, "N to 2 Al and 1 Ni": 2}, "bonds_to_the_slab_Å": {"N–Al": "1.86 to 1.95", "N–Ni": "2.20"}, "to_the_nearest_other_copy_Å": "2.86 to 2.94", "mean_bader_charge_e": -1.63, "work_function_eV": 2.63, "largest_move_of_a_slab_atom_Å": 1.56, "the_last_copy_is_bonded": "N to 2 Al and 1 Ni", "the_last_copy's_wavenumbers_cm-1": "238 379 633 664 929 3278", "structure_Å": "N -1.08 4.18 1.29; H -1.19 4.25 2.31; N 2.11 8.98 1.27; H 2.05 9.02 2.30; N 0.55 6.52 1.20; H 0.47 6.53 2.23; N 7.77 1.78 1.20; H 7.74 1.85 2.23; N 5.29 8.59 1.28; H 5.40 8.50 2.29; N 2.08 3.80 1.26; H 2.21 3.72 2.28; N 0.49 1.41 1.26; H 0.61 1.33 2.28; N 3.70 6.20 1.28; H 3.82 6.13 2.29; N -1.13 8.90 0.79; H -1.48 8.47 1.66; N 4.93 2.42 0.79; H 5.19 2.91 1.66"}}, {"copies": 12, "per_nm²": 12.1, "mean_of_all_copies_eV": {"rev-vdW-DF2": -1.13, "r²SCAN+rVV10": -1.1, "optB88-vdW": -1.32, "RPBE": -0.63}, "in_rev-vdW-DF2": {"copies_by_their_bonds": {"N to 3 Al": 12}, "bonds_to_the_slab_Å": {"N–Al": "1.90 to 2.01"}, "to_the_nearest_other_copy_Å": "2.88", "mean_bader_charge_e": -1.66, "work_function_eV": 2.44, "largest_move_of_a_slab_atom_Å": 1.56, "the_last_copy's_wavenumbers_cm-1": "389 490 504 741 840 3193", "structure_Å": "N -0.80 6.62 1.27; H -0.78 6.64 2.31; N 6.78 5.01 1.19; H 6.77 4.99 2.22; N 1.60 5.02 1.28; H 1.62 5.04 2.31; N -1.20 3.41 1.19; H -1.22 3.39 2.22; N 4.00 3.42 1.28; H 4.02 3.45 2.31; N 1.19 1.81 1.19; H 1.18 1.79 2.23; N 6.39 1.82 1.28; H 6.41 1.85 2.31; N 3.59 0.21 1.18; H 3.58 0.19 2.22; N 8.79 0.23 1.28; H 8.81 0.25 2.31; N 1.99 8.20 1.19; H 1.97 8.18 2.22; N -3.19 8.22 1.28; H -3.18 8.24 2.31; N 4.39 6.60 1.19; H 4.37 6.58 2.23"}}], "denser_layers": "With 13 copies PET-MAD's relaxations left no such layer: two copies came within bonding distance (31 starts); one of the slab's atoms left its site (1 start). DFT didn't try that count. So the last row is where the search ended, and a real layer may saturate before or after it.", "unevenness": "In rev-vdW-DF2 these counts lie above patches of a thinner and a denser layer: 4 (0.21 eV a cell), 10 (0.83 eV a cell). Either the copies gather into islands, or the denser layer rebuilds the face, or the cell or the search missed a lower arrangement.", "doubts": ["Some of these results are doubtful; see the notes after them."], "notes_on_the_results": {"doubts": ["With 4, 6, 8, 10, 12 in the cell, atoms of the slab move by up to 1.6 Å, which the listed structures don't show. So those energies include a lifting of atoms or a rebuilding of the face, which wasn't searched for itself. They can lie several eV a cell above the lowest, so no further copy's energy is listed between such a row and the next."]}, "run_times": ["a search for a fragment's layers with the learned potential PET-MAD (112 atoms): 1,931 s on 16 vCPUs (AMD EPYC).", "anneals by molecular dynamics, and relaxations with a learned potential, and not DFT, 6 runs (86 to 108 atoms): 90 to 110 s each on one shared H100.", "relaxations with a learned potential, and not DFT, 6 runs (86 to 108 atoms): 1 to 2 s each on one shared H100.", "rev-vdW-DF2 relaxation of a slab in our DFT code, 19 runs (84 to 108 atoms): 51 to 173 s each on 16 vCPUs (AMD EPYC, Intel Xeon).", "rev-vdW-DF2 single point on a slab in our DFT code, with a search for lower electronic states, 8 runs (84 to 108 atoms): 25 to 748 s each on 16 vCPUs (AMD EPYC, Intel Xeon).", "r²SCAN+rVV10 single point on a slab in our DFT code, with a search for lower electronic states, 7 runs (84 to 108 atoms): 101 to 482 s each on 16 vCPUs (AMD EPYC, Intel Xeon).", "optB88-vdW single point on a slab in our DFT code, with a search for lower electronic states, 7 runs (84 to 108 atoms): 35 to 118 s each on 16 vCPUs (AMD EPYC, Intel Xeon).", "RPBE single point on a slab in our DFT code, with a search for lower electronic states, 7 runs (84 to 108 atoms): 28 to 90 s each on 16 vCPUs (AMD EPYC, Intel Xeon).", "rev-vdW-DF2 force constants of an adsorbate by finite differences in our DFT code, 6 runs (86 to 108 atoms): 139 to 512 s each on 16 vCPUs (AMD EPYC, Intel Xeon)."]}